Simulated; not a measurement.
{"formula": "Mo3Al2GeSi3", "space_group": "C2", "property": "optical response and colour of a metal", "method": {"name": "r²SCAN", "program": "dft", "known_error": "In our tests on 21 metals, its reflectance near 633 nm missed the measured one by 4 percentage points in the median, but by 19 to 28 in copper, TiN and AuAl₂, and in an earlier test by 38 in VN."}, "notes": ["The spectrum is that of independent particles, without local fields or spin–orbit coupling. The free electrons' damping isn't calculated, but taken as 0.1 eV. The transitions between bands are smeared by 0.1 eV, and their lifetimes, which would smooth peaks and dips, are left out.", "A reflectance is a flat surface's at normal incidence, and the colour is that of its mirror reflection in daylight. They and ε are means over polarisations. The film is free-standing and has that mean ε, and the sunlight is AM1.5G. The sphere is far smaller than the wavelength, and a value for a range is a mean over photon energy.", "The lowest plasmon is taken as the first energy at which ε₁ rises through zero with an ε₂ under 2, or under 5 if that zero is sharp. The strongest peak of energy loss can lie far higher. Over 8 eV ε₁ often grazes zero, so the plasmon can be many eV wide, and another zero could have counted. Its energy hasn't been tested against measurement."], "values": {"unscreened_plasma_energy_of_free_electrons_eV": 2.68, "least_unscreened_plasma_energy_over_polarisations_eV": 2.15, "polarisation_of_plasmon_and_onset": "in the direction in which the crystal conducts best", "lowest_plasmon_eV": 20.75, "interband_onset_eV": null, "reflectance_percent": {"450 nm": 48, "550 nm": 47, "633 nm": 47, "650 nm": 47}, "permittivity_at_633_nm": {"ε1": 19, "ε2": 17}, "interband_ε2": {"0.5 eV": 26, "0.75 eV": 11, "1 eV": 6.8, "1.25 eV": 7.5, "1.5 eV": 12, "2 eV": 17, "3 eV": 19, "5 eV": 20}, "colour_CIELAB": {"L*": 74, "a*": 1, "b*": 0, "C*": 1}, "sunlight_absorbed_by_an_opaque_piece_percent": 54, "daylight_through_a_10_nm_film_percent": 22, "width_of_hyperbolic_range_eV": 0.0, "absorption_of_a_small_sphere_in_water_um2_per_um3": {"400 to 700 nm": 7.0, "700 to 1350 nm": 2.4}, "mean_interband_ε2_from_800_to_2500_nm": 10}, "structure": {"cell": {"a": 4.718, "b": 8.194, "c": 6.589, "beta": 90.01}, "sites": [["Mo", "2a", 0, 0, 0], ["Mo", "4c", 0.2479, 0.2471, 0.673], ["Al", "4c", 0.2425, 0.4155, 0.3364], ["Ge", "2a", 0, 0.6606, 0], ["Si", "2a", 0, 0.3399, 0], ["Si", "4c", 0.2487, 0.0807, 0.3375]], "relaxed_in": "r²SCAN", "starting_structure": "a calculated one, made by putting other elements into a structure from the Materials Project or the Crystallography Open Database and relaxing it with the learned potential PET-OMat"}, "ground_state": {"method": "r²SCAN", "program": "dft", "energy_above_hull_meV_per_atom": 22, "magnetic_order": "none"}, "notes_on_the_results": {"notes": ["The free electrons' plasma energy is 2.68 eV (3.5 along c, 2.2 along a and 2.1 along b). The plasmon is given for light polarised in the direction in which the crystal conducts best. That polarisation's ε₁ first rises through zero at 0.86 eV, but with an ε₂ of 6.0 that is too damped to count as a plasmon. The lowest zero that is sharp, or has little loss, is the plasmon at 20.75 eV.", "Up to 8 eV, the mean ε₂ of the transitions between bands has a local peak of 21 at 5.7 eV. For light polarised in the direction in which the crystal conducts best, the ε₂ of the transitions between bands is already over 1 at 0.3 eV, the lowest energy that is looked at, so no onset is given. A clear window, in which it stays under 1 just above the plasmon, is looked for only where the plasmon lies under 5 eV.", "At 633 nm, depending on the polarisation, the reflectance runs from 46 to 49%, a contrast of 3 points.", "Between 0.5 and 5 eV, a small sphere of it in water absorbs with its most prominent peak at 0.82 eV, where its cross-section for each volume is 6.2 μm² per μm³ and ε is −2.3 + 7.0i for the polarisation that absorbs most. By 5 eV that cross-section has risen further, to 23. The sphere's plasmon needs ε₁ near −3.5 and a small ε₂.", "From 0.57 eV to 0.85 eV, ε₁ is negative for one polarisation and positive for another, and that is the widest of several such stretches. But to count as hyperbolic it has to be larger in size than ε₂ in both, and no such range is 0.05 eV wide. Within that stretch it comes nearest at 0.77 eV, where ε is −6.2 + 8.5i along c and 9.3 + 13i along a."]}, "run_times": {"this_property": ["r²SCAN single point with independent-particle optics (9 atoms, 480 k-points, 240-point k-mesh for the optics, 93 bands, k·p interpolation between the k-points): 1.7 min on 4 vCPUs (AMD EPYC)."]}}